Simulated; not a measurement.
{"formula": "K2HgBrCl3", "space_group": "R-3m", "property": "electric field gradients and quadrupole couplings", "method": {"name": "r²SCAN+rVV10", "program": "dft", "known_error": "These runs use's own PAW data, which differ from the ground state's."}, "notes": ["The gradients are for atoms at rest. Vzz is the tensor's principal value of largest size. A coupling is the size of eQVzz/h, for the isotope's tabulated quadrupole moment Q (Stone, IAEA, INDC(NDS)-0833, 2021). A site's number counts its element's sites in the structure's order.", "Spin–orbit coupling is left out, which can move the gradients at and beside Hg. In our tests it moved some heavy elements' by next to nothing, and Bi's in Bi₂Se₃ by over half.", "We haven't compared a gradient at Hg with measurement, so the known error doesn't cover it.", "The remaining notes are on the crystal's structure and ground state.", "The gap of a halide in r²SCAN+rVV10 is typically 25 to 35% too narrow, by our tests.", "With spin–orbit coupling a gap in r²SCAN+rVV10 is usually too narrow, so it needn't be nearer the real one than the gap without."], "values": {"sites": {"K1": {"Vzz_1e21_V_per_m2": 0.84, "asymmetry": 0.0, "isotope": "39K", "quadrupole_coupling_size_MHz": 1.23, "highest_NQR_line_MHz": 0.614}, "K2": {"Vzz_1e21_V_per_m2": 1.77, "asymmetry": 0.01, "isotope": "39K", "quadrupole_coupling_size_MHz": 2.57, "highest_NQR_line_MHz": 1.29}, "Hg": {"Vzz_1e21_V_per_m2": 0.95, "asymmetry": 0.0, "Vzz_axis": "along c (towards a neighbouring Br)", "isotope": "201Hg", "quadrupole_coupling_size_MHz": 8.87, "highest_NQR_line_MHz": 4.44}, "Br": {"Vzz_1e21_V_per_m2": 32.6, "asymmetry": 0.0, "isotope": "79Br", "quadrupole_coupling_size_MHz": 243, "highest_NQR_line_MHz": 122}, "Cl": {"Vzz_1e21_V_per_m2": 14.3, "asymmetry": 0.04, "isotope": "35Cl", "quadrupole_coupling_size_MHz": 28.3, "highest_NQR_line_MHz": 14.2}}}, "structure": {"cell": {"a": 8.505, "c": 21.884}, "sites": [["K", "3a", 0, 0, 0], ["K", "9d", 0.5, 0, 0.5], ["Hg", "6c", 0, 0, 0.3814], ["Br", "6c", 0, 0, 0.2612], ["Cl", "18h", 0.163, 0.837, 0.582]], "relaxed_in": "r²SCAN+rVV10", "starting_structure": "a calculated one from the Alexandria database"}, "ground_state": {"method": "r²SCAN+rVV10", "program": "dft", "energy_above_hull_meV_per_atom": 74, "magnetic_order": "none"}, "run_times": {"this_property": ["r²SCAN+rVV10 single point with electric field gradients (14 atoms, 108 k-points): 46 s on 4 vCPUs (Intel Xeon)."]}}